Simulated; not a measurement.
{"formula": "ZrTiN2", "space_group": "I4_1/amd", "property": "relaxed structure and formation energy", "method": {"name": "r²SCAN", "program": "dft", "known_error": "On compounds other than oxides and halides in our tests, it missed measured formation enthalpies by 0.06 eV per atom and volumes by 1.6% on average. Its competing phases and elements may have used one too. Put on one zero, their energies agreed within 0.13 meV per atom in nine of ten, but about one magnetic run in fifty ended in another state."}, "notes": ["A learned potential took the relaxation's first steps, and DFT finished it. No distortion of lower symmetry was looked for, except any that an order of spins or orbitals brings, so the crystal may be unstable against one.", "The hull is built from a list of measured and predicted phases of these elements, in the same method. Most of those were relaxed by a learned potential and then loosely by DFT, which in a few left the potential's cell as it was.", "In our tests the cohesive energies of 22 transition metals missed by 0.4 eV per atom on average, and a compound carries its elements' errors in proportion.", "The states at the Fermi level are averaged over about 0.1 eV.", "The formation energy is relative to ω-Zr (lower in r²SCAN than its usual form), ω-Ti (lower in r²SCAN than its usual form) and N₂ molecules."], "values": {"formation_energy_eV_per_atom": -1.872, "energy_above_hull_meV_per_atom": 76, "cohesive_energy_eV_per_atom": 6.86, "band_gap_eV": 0.0, "states_at_fermi_level_per_eV_per_atom": 0.41, "unenhanced_sommerfeld_coefficient_mJ_per_K2_per_mol_of_atoms": 0.96, "density_g_per_cm3": 6.38, "volume_Å3_per_atom": 10.88, "magnetic_order": "none", "dimensions_of_bonding": 3, "is_polar": false, "nearest_neighbours_Å": {"Ti–N": 2.15, "Zr–N": 2.22}, "neighbours": {"Zr": "6 N (4 at 2.22 and 2 at 2.25 Å), 8 Ti (4 at 3.13 and 4 at 3.14 Å) and 4 Zr at 3.13 Å [ZrN₆ octahedron]", "Ti": "6 N (2 at 2.15 and 4 at 2.22 Å), 8 Zr (4 at 3.13 and 4 at 3.14 Å) and 4 Ti at 3.13 Å [TiN₆ octahedron]", "N": "3 Ti (1 at 2.15 and 2 at 2.22 Å) and 3 Zr (2 at 2.22 and 1 at 2.25 Å)"}, "lowest_mixture_of_other_formulas": [{"formula": "TiN", "space_group": "Fm-3m", "share_of_atoms": 0.5, "formation_energy_eV_per_atom": -1.943, "structure_is_from": "the Materials Project"}, {"formula": "ZrN", "space_group": "P6_3/mmc", "share_of_atoms": 0.5, "formation_energy_eV_per_atom": -1.953, "structure_is_from": "our own calculations"}], "energy_above_that_mixture_meV_per_atom": 76}, "structure": {"origin_choice": 2, "cell": {"a": 4.443, "c": 8.814}, "sites": [["Zr", "4a", 0, 0.75, 0.125], ["Ti", "4b", 0, 0.25, 0.375], ["N", "8e", 0, 0.25, 0.1305]], "relaxed_in": "r²SCAN", "before_relaxation": {"source": "a calculated one from the Alexandria database", "space_group": "I4_1/amd", "origin_choice": 2, "cell": {"a": 4.468, "c": 8.879}, "sites": [["Zr", "4a", 0, 0.75, 0.125], ["Ti", "4b", 0, 0.25, 0.375], ["N", "8e", 0, 0.25, 0.1315]]}}, "notes_on_the_results": {"notes": ["Another structure of this formula, one from the Materials Project in space group R-3m, lies 15 meV per atom below the crystal. That structure has a formation energy of −1.888 eV per atom and 10.8 Å³ per atom, and is listed with 4 atoms in its primitive cell. On its own mesh of k-points, that structure's gap is zero in r²SCAN.", "The ZrN in the mixture lies 16 meV per atom below a measured form, which is in space group Fm-3m (COD 1538058).", "No lower state came from starting with parallel or opposed spins."]}, "run_times": {"relaxation_and_ground_state": ["The learned potential PET-MAD, first guess at the structure, which DFT may not use (8 atoms): 12 s on 4 vCPUs (AMD EPYC).", "r²SCAN single point, 10 runs (8 atoms): from 6 s (432 k-points, light settings) to 13 s (400 k-points, spin-polarised, light settings) on 4 vCPUs (AMD EPYC), summing to 86 s.", "r²SCAN single point, 4 runs (16 atoms, spin-polarised, light settings): from 9 s (196 k-points) to 16 s (256 k-points) on 16 vCPUs (AMD EPYC), summing to 54 s.", "r²SCAN relaxation (8 atoms, 432 k-points, 5 steps): 10 s on 4 vCPUs (AMD EPYC).", "r²SCAN relaxation (8 atoms, 1,024 k-points, 5 steps): 8 s on 16 vCPUs (AMD EPYC).", "r²SCAN single point with band energies (8 atoms, 600 k-points, bands at 307 k-points): 9 s on 16 vCPUs (AMD EPYC).", "Together these used 26 vCPU-minutes."]}}